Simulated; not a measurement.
{"formula": "Ba3AsBr2", "space_group": "Immm", "property": "optical response and colour of a metal", "method": {"name": "r²SCAN+rVV10", "program": "dft", "known_error": "In our tests on 21 metals, its reflectance near 633 nm missed the measured one by 4 percentage points in the median, but by 19 to 28 in copper, TiN and AuAl₂, and in an earlier test by 38 in VN."}, "notes": ["The spectrum is that of independent particles, without local fields or spin–orbit coupling. The free electrons' damping isn't calculated, but taken as 0.1 eV. The transitions between bands are smeared by 0.1 eV, and their lifetimes, which would smooth peaks and dips, are left out.", "A reflectance is a flat surface's at normal incidence, and the colour is that of its mirror reflection in daylight. They and ε are means over polarisations. The film is free-standing and has that mean ε, and the sunlight is AM1.5G. The sphere is far smaller than the wavelength, and a value for a range is a mean over photon energy.", "The lowest plasmon is taken as the first energy at which ε₁ rises through zero with an ε₂ under 2, or under 5 if that zero is sharp. The strongest peak of energy loss can lie far higher."], "structure": {"cell": {"a": 4.721, "b": 6.598, "c": 14.028}, "sites": [["Ba", "2a", 0, 0, 0], ["Ba", "4i", 0, 0, 0.346], ["As", "2d", 0.5, 0, 0.5], ["Br", "4j", 0.5, 0, 0.1689]], "relaxed_in": "r²SCAN+rVV10", "starting_structure": "a calculated one from the Alexandria database"}, "values": {"unscreened_plasma_energy_of_free_electrons_eV": 3.09, "least_unscreened_plasma_energy_over_polarisations_eV": 2.95, "polarisation_of_plasmon_and_onset": "none, as they are those of the mean ε", "lowest_plasmon_eV": 1.38, "interband_onset_eV": null, "width_of_clear_window_above_plasmon_eV": 0.54, "reflectance_percent": {"450 nm": 18, "550 nm": 17, "633 nm": 12, "650 nm": 11}, "permittivity_at_633_nm": {"ε1": 4.0, "ε2": 1.3}, "interband_ε2": {"0.5 eV": 2.5, "0.75 eV": 0.93, "1 eV": 0.42, "1.25 eV": 0.49, "1.5 eV": 0.4, "2 eV": 1.3, "3 eV": 3.3, "5 eV": 3.2}, "colour_CIELAB": {"L*": 47, "a*": -6, "b*": -5, "C*": 8}, "sunlight_absorbed_by_an_opaque_piece_percent": 68, "daylight_through_a_10_nm_film_percent": 76, "width_of_hyperbolic_range_eV": 0.0, "absorption_of_a_small_sphere_in_water_um2_per_um3": {"400 to 700 nm": 11, "700 to 1350 nm": 23}, "mean_interband_ε2_from_800_to_2500_nm": 0.76}, "ground_state": {"method": "r²SCAN+rVV10", "program": "dft", "energy_above_hull_meV_per_atom": 5, "magnetic_order": "none"}, "notes_on_the_results": {"notes": ["The free electrons' plasma energy is 3.09 eV (2.9 along a, 3.2 along b and 3.1 along c). With the transitions between bands, the lowest plasmon lies at 1.38 eV, where the mean ε₁ rises through zero and ε₂, with the free electrons' part, is 0.82. By axis, the lowest plasmons are: 1.38 eV along a, 1.37 eV along b and 1.40 eV along c.", "Up to 8 eV, the mean ε₂ of the transitions between bands has local peaks of 3.5 at 3.4 eV and 4.3 at 6.1 eV. It is already over 1 at 0.3 eV, the lowest energy that is looked at, so no onset is given. But it falls under 1 higher up. Counting only energies below 5 eV, it stays there longest from 0.74 eV, and that stretch ends at 1.92 eV. It stays under 1 from the plasmon up to 1.92 eV, which is a clear window of 0.54 eV.", "At 633 nm, depending on the polarisation, it reflects 13% along a, 14% along b and 10% along c, a contrast of 3 points by the unrounded values.", "Between 0.5 and 5 eV, a small sphere of it in water absorbs with its most prominent peak at 1.09 eV, where its cross-section for each volume is 102 μm² per μm³ and ε is −3.5 + 1.0i. The sphere's plasmon needs ε₁ near −3.5 and a small ε₂.", "The remaining notes are on the crystal's structure and ground state.", "The crystal lies 5 meV per atom above another structure of this formula, one built by analogy with a form of Ba₃AsI₂, in space group C2/m."]}, "run_times": {"this_property": ["r²SCAN+rVV10 single point with independent-particle optics (6 atoms, 243 k-points, 104 bands, k·p interpolation between the k-points): 70 s on 4 vCPUs (Intel Xeon)."]}}